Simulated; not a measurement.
{"formula": "VSe2", "space_group": "Fmm2", "property": "magnetic ground state among collinear orders", "method": {"name": "r²SCAN+rVV10", "program": "dft", "known_error": "On insulators without a U in our tests, it told rightly whether a magnet has a net moment or is an antiferromagnet in 124 of 135, missed measured ordered moments by 0.4 μB on average, and gave an order to 9 of 22 that really have none. Its competing phases and elements may have used any of our builds. Put on one zero, their energies agreed within 0.13 meV per atom in nine of ten, but about one magnetic run in fifty ended in another state."}, "notes": ["The moments are spins alone, and a site's is that within a sphere whose radius is about 0.4 of its atom's shortest bond.", "Without a U, the gap in r²SCAN+rVV10 of a compound with moments on an open d shell can be several times too narrow."], "caution": "Some of these results are doubtful; see the notes after them.", "values": {"magnetic_order": "antiferromagnetic", "kind_of_order_is_decided_in_this_method": true, "net_moment_μB_per_formula_unit": 0.0, "site_moments_μB": {"V": [1.05, -1.05], "Se": [0.09, -0.09]}, "list_of_orders": [{"order": "the ground state's order (spins opposed in none of the V–V pairs at 3.33 Å, none at 6.66 Å and 2/3 at 6.69 Å)", "energy_meV_per_magnetic_atom": -1.2}, {"order": "spins opposed in none of the V–V pairs at 3.33 Å, none at 6.66 Å and 1/3 at 6.69 Å", "energy_meV_per_magnetic_atom": -0.7}, {"order": "parallel spins", "energy_meV_per_magnetic_atom": 0}, {"order": "spins opposed in 1/3 of the V–V pairs at 3.33 Å, all at 6.66 Å and 2/3 at 6.69 Å (0.4 to 1.1 μB on V)", "energy_meV_per_magnetic_atom": 49}]}, "structure": {"cell": {"a": 3.343, "b": 12.962, "c": 5.76}, "sites": [["V", "4a", 0, 0, 0], ["Se", "8c", 0, 0.122, 0.3338]], "relaxed_in": "r²SCAN+rVV10", "starting_structure": "a calculated one from the Alexandria database"}, "ground_state": {"method": "r²SCAN+rVV10", "program": "dft", "energy_above_hull_meV_per_atom": 10}, "notes_on_the_results": {"notes": ["By their coarse meshes of k-points, the list's energies can be several meV off.", "In a separate calculation of its elastic constants at 0 K, a strain lowered the structure's energy, so it came out mechanically unstable. These values are for it undistorted.", "Spins are parallel out to 6.66 Å, and opposed in 2/3 of the V–V pairs at 6.69 Å and in all at 7.09 Å. The spins form alternating (010) layers, 6.5 Å apart.", "This is the lowest state found from 15 collinear starts. The list's distances and energies, per V, are from rougher runs with fewer k-points, on the structure relaxed from parallel spins. With the two compared states relaxed and with the full k-points, this state lies 1.2 meV per V below parallel spins. The list leaves out further states, from +49 up."]}}